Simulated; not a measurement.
{"formula": "ZrCoSi", "space_group": "Pnma", "property": "Bader charges", "method": {"name": "r²SCAN, with Bader's analysis of the density", "program": "our DFT code", "known_error": "In our tests on over 100 crystals, our DFT code's and VASP's mean charges of an element differed by 0.01 e in the median, and by about 0.3 e at most, in perchlorates, where our DFT code's match a calculation with all the electrons."}, "notes": ["A Bader charge is not an oxidation state: in a salt it's usually smaller, and in an alloy it also counts how the atoms share the space.", "Our own script averages the atoms' charges, and gives any maximum of the density on a bond between two like atoms of a non-metal or metalloid to those atoms.", "Electrons between the atoms, as in an electride, count as an atom's unless the density has a maximum there.", "The remaining notes are on the crystal's structure and ground state.", "r²SCAN can give a metal moments that are too large, or that the real one lacks, and can choose the wrong order."], "caution": "The crystal's structure or ground state is in some doubt; see the notes after the results.", "structure": {"cell": {"a": 6.448, "b": 3.896, "c": 7.056}, "sites": [["Zr", "4c", 0.0013, 0.25, 0.1955], ["Co", "4c", 0.1495, 0.25, 0.5658], ["Si", "4c", 0.2854, 0.25, 0.8948]], "relaxed_in": "r²SCAN", "starting_structure": "a calculated one from the Materials Project"}, "values": {"mean_charges_e": {"Zr": 1.58, "Co": -0.71, "Si": -0.86}, "mean_basin_volumes_Å3": {"Zr": 13.5, "Co": 14.1, "Si": 16.8}}, "ground_state": {"method": "r²SCAN", "program": "our DFT code", "energy_above_hull_meV_per_atom": 0, "magnetic_order": "ferromagnetic", "kind_of_order_is_decided_in_this_method": false}, "notes_on_the_results": {"notes": ["The remaining notes are on the crystal's structure and ground state.", "The magnetic order is undecided, since the lowest states are too close to rank with confidence."]}, "run_times": {"this_property": ["Our DFT code, r²SCAN single point with Bader charges (12 atoms, 560 k-points, spin-polarised): 34 s on 16 vCPUs (AMD EPYC)."]}}